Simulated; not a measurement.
{"series": "Capture at the levels of Ge_N in wurtzite AlN", "what_changes": "the charge", "about": "These values are gathered from the members' own records, and the series may have further members that aren't given here. A pair of members is compared in the methods that have both. The methods disagree on it if two put it in opposite orders, each by more than any stated margin, and it's otherwise too close to tell if one is within that margin. Signs are counted likewise. A percentage is null where the mean size is within the margin. Agreement between methods doesn't show that they're right.", "quantities": [{"quantity": "the level above the valence band, in eV", "methods_and_checks": ["DFT, in supercells of 120 to 224 sites, with the screened hybrid HSE06, r²SCAN with 1/ε∞ of exact exchange (DD-r²SCAN), the middle-range hybrid HISS and plain r²SCAN. Each has its own band edges and its own curves, along the line between the two charges' minima. A small v is a vacancy. HSE06's levels passed their lab check, missing 55 measured ones, mostly in Si, Ge and GaN, by 0.13 eV on average (10% of the gap), while HISS's and r²SCAN's failed it. HSE06's differences within a host missed by 0.14 eV, nearly their own mean size, its only three in oxides were about 0.4 eV too shallow, and no gate oxide or silicon nitride was checked."], "members": [{"member": "(+5/+4)", "note": "+4 is never the stable charge. Its own record has further notes.", "HSE06": 1.5, "DD-r²SCAN": 1.86, "HISS": 1.91, "r²SCAN": 0.76}, {"member": "(+4/+3)", "note": "+4 is never the stable charge. +3 is never the stable charge. Its own record has further notes.", "HSE06": 0.74, "DD-r²SCAN": 1.12, "r²SCAN": 0.08}, {"member": "(+3/+2)", "note": "+3 is never the stable charge. Its own record has further notes.", "HSE06": 0.95, "HISS": 1.38, "r²SCAN": 0.28}, {"member": "(+2/+1)", "HSE06": 1.78, "DD-r²SCAN": 2.23, "HISS": 2.18, "r²SCAN": 1.22}, {"member": "(+1/0)", "note": "Its own record has further notes.", "HSE06": 2.31, "DD-r²SCAN": 2.81, "HISS": 2.74, "r²SCAN": 1.78}, {"member": "(0/-1)", "HSE06": 2.95, "DD-r²SCAN": 3.47, "HISS": 3.41, "r²SCAN": 2.44}]}, {"quantity": "the mean of the two charges' relaxation energies, in eV", "methods_and_checks": ["DFT, in supercells of 120 to 224 sites, with the screened hybrid HSE06, r²SCAN with 1/ε∞ of exact exchange (DD-r²SCAN), the middle-range hybrid HISS and plain r²SCAN. Each has its own band edges and its own curves, along the line between the two charges' minima. A small v is a vacancy. These missed their lab check: 20 in HSE06, mostly in GaN, were too large by 0.17 eV on average (53% of their mean), as an offset and not a factor, though changes within a host were good to 28%."], "members": [{"member": "(+5/+4)", "note": "+4 is never the stable charge. Its own record has further notes.", "HSE06": 1.63, "DD-r²SCAN": 1.75, "HISS": 1.83, "r²SCAN": 1.57}, {"member": "(+4/+3)", "note": "+4 is never the stable charge. +3 is never the stable charge. Its own record has further notes.", "HSE06": 1.39, "DD-r²SCAN": 1.48, "HISS": 1.58, "r²SCAN": 1.24}, {"member": "(+3/+2)", "note": "+3 is never the stable charge. Its own record has further notes.", "HSE06": 1.8, "DD-r²SCAN": 1.92, "r²SCAN": 1.67}, {"member": "(+2/+1)", "HSE06": 0.75, "DD-r²SCAN": 0.78, "HISS": 0.81, "r²SCAN": 0.71}, {"member": "(+1/0)", "note": "Its own record has further notes.", "HSE06": 0.78, "DD-r²SCAN": 0.82, "HISS": 0.84, "r²SCAN": 0.75}, {"member": "(0/-1)", "HSE06": 0.7, "DD-r²SCAN": 0.73, "HISS": 0.75, "r²SCAN": 0.69}]}, {"quantity": "the classical barrier to capturing an electron, in eV, where the level is in the gap and the curves give one under 2.5", "methods_and_checks": ["DFT, in supercells of 120 to 224 sites, with the screened hybrid HSE06, r²SCAN with 1/ε∞ of exact exchange (DD-r²SCAN), the middle-range hybrid HISS and plain r²SCAN. Each has its own band edges and its own curves, along the line between the two charges' minima. A small v is a vacancy. These missed their lab check: half of 16 in HSE06 were 0.12 to 2.3 eV where the measured activation energy is under 0.09, so a high one doesn't show that the real capture is slow."], "members": [{"member": "(+5/+4)", "note": "+4 is never the stable charge. Its own record has further notes. HSE06's is not found, as too few points count."}, {"member": "(+4/+3)", "note": "+4 is never the stable charge. +3 is never the stable charge. Its own record has further notes. HSE06's is over 2.5."}, {"member": "(+3/+2)", "note": "+3 is never the stable charge. Its own record has further notes."}, {"member": "(+2/+1)", "note": "HSE06's is over 2.5."}, {"member": "(+1/0)", "note": "Its own record has further notes. HSE06's and r²SCAN's rest on an extended curve."}, {"member": "(0/-1)"}]}, {"quantity": "the classical barrier to capturing a hole, in eV, where the level is in the gap and the curves give one under 2.5", "methods_and_checks": ["DFT, in supercells of 120 to 224 sites, with the screened hybrid HSE06, r²SCAN with 1/ε∞ of exact exchange (DD-r²SCAN), the middle-range hybrid HISS and plain r²SCAN. Each has its own band edges and its own curves, along the line between the two charges' minima. A small v is a vacancy. These missed their lab check: half of 16 in HSE06 were 0.12 to 2.3 eV where the measured activation energy is under 0.09, so a high one doesn't show that the real capture is slow."], "members": [{"member": "(+5/+4)", "note": "+4 is never the stable charge. Its own record has further notes.", "HSE06": 0.05, "DD-r²SCAN": 0.0, "HISS": 0.0}, {"member": "(+4/+3)", "note": "+4 is never the stable charge. +3 is never the stable charge. Its own record has further notes. DD-r²SCAN's and HISS's rest on an extended curve.", "HSE06": 0.02, "DD-r²SCAN": 0.01, "HISS": 0.0}, {"member": "(+3/+2)", "note": "+3 is never the stable charge. Its own record has further notes. DD-r²SCAN's rests on an extended curve.", "HSE06": 0.0, "DD-r²SCAN": 0.06, "HISS": 0.03}, {"member": "(+2/+1)"}, {"member": "(+1/0)", "note": "Its own record has further notes. HSE06's, DD-r²SCAN's, HISS's and r²SCAN's rest on an extended curve."}, {"member": "(0/-1)", "note": "HSE06's, HISS's and r²SCAN's rest on an extended curve."}]}]}